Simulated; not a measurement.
{"formula": "CsAcS2", "space_group": "R-3m", "property": "electric field gradients and quadrupole couplings", "method": {"name": "r²SCAN+rVV10", "program": "dft", "known_error": "In our tests on 74 crystals, 83 quadrupole couplings of various elements lay typically 10% from the measured ones, and within 25% four times in five, though small ones can be far off."}, "notes": ["The gradients are for atoms at rest. Vzz is the tensor's principal value of largest size. A coupling is the size of eQVzz/h, for the isotope's tabulated quadrupole moment Q (Stone, IAEA, INDC(NDS)-0833, 2021).", "We haven't compared a gradient at Ac with measurement, so the known error doesn't cover it.", "The values leave out spin–orbit coupling.", "The remaining notes are on the crystal's structure and ground state.", "The gap in r²SCAN+rVV10 is typically 20 to 30% too narrow, by our tests."], "values": {"sites": {"Cs": {"Vzz_1e21_V_per_m2": -10.9, "asymmetry": 0.0, "isotope": "133Cs", "quadrupole_coupling_size_MHz": 0.901, "highest_NQR_line_MHz": 0.193}, "Ac": {"Vzz_1e21_V_per_m2": 15.7, "asymmetry": 0.0}, "S": {"Vzz_1e21_V_per_m2": 0.152, "asymmetry": 0.0, "Vzz_axis": "along c", "isotope": "33S", "quadrupole_coupling_size_MHz": 0.255, "highest_NQR_line_MHz": 0.128}}}, "structure": {"cell": {"a": 4.453, "c": 24.172}, "sites": [["Cs", "3a", 0, 0, 0], ["Ac", "3b", 0, 0, 0.5], ["S", "6c", 0, 0, 0.2316]], "relaxed_in": "r²SCAN+rVV10", "starting_structure": "a calculated one from the Open Quantum Materials Database"}, "ground_state": {"method": "r²SCAN+rVV10", "program": "dft", "energy_above_hull_meV_per_atom": 0, "magnetic_order": "none"}, "notes_on_the_results": {"notes": ["By Löwdin's projections, S's p orbital along the axis of Vzz holds 1.56 electrons, and the two across it 1.57 each on average. These counts move charge from anions to cations, so they compare only between sites with like neighbours, and to about 0.03 electron. In our tests an imbalance of under 0.2 electron followed the gradient poorly."]}, "run_times": {"this_property": ["r²SCAN+rVV10 single point with electric field gradients (4 atoms, 338 k-points): 14 s on 4 vCPUs (Intel Xeon).", "r²SCAN+rVV10 single point (4 atoms, 338 k-points): 15 s on 4 vCPUs (Intel Xeon).", "Together these used 1.9 vCPU-minutes."]}}